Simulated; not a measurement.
{"formula": "LaPO4", "space_group": "P2_1/c", "property": "refractive index and optical absorption", "method": {"name": "r²SCAN by independent particles, moved to HSE06's gap, without excitons, local fields, phonons or spin–orbit coupling", "program": "dft", "known_error": "In our tests on 54 crystals with direct gaps over 1.2 eV, it missed the refractive index measured below the gap by 3% on average, while Abbe numbers were about a quarter too high, and absorption near the edge was often only half the measured."}, "notes": ["r²SCAN misplaces the f levels of La, so the transitions from or to them are unreliable.", "The onsets share the error of HSE06's gap. In our tests on 19 crystals other than halides to which it gave over 6 eV, HSE06 missed the measured gap, mostly an edge of absorption, by 0.65 eV on average, and was usually too narrow.", "Coordinates of k are in the reciprocal axes of the conventional cell.", "The remaining notes are on the crystal's structure and ground state.", "The gap in r²SCAN is typically 20 to 30% too narrow, by our tests."], "caution": "The crystal's structure or ground state is in some doubt; see the notes after the results.", "structure": {"cell": {"a": 6.511, "b": 7.098, "c": 8.299, "beta": 126.42}, "sites": [["La", "4e", 0.1818, 0.16, 0.2826], ["P", "4e", 0.3078, 0.6637, 0.1953], ["O", "4e", 0.1172, 0.6694, 0.6194], ["O", "4e", 0.1959, 0.5078, 0.2507], ["O", "4e", 0.3292, 0.6074, 0.0264], ["O", "4e", 0.4187, 0.215, 0.1291]], "relaxed_in": "r²SCAN", "starting_structure": "a measured one from the Crystallography Open Database"}, "values": {"refractive_index_at_long_wavelengths": 1.74, "electronic_permittivity": 3.03, "refractive_index_at_589_nm": 1.76, "refractive_index_at_589_nm_by_polarisation": {"along b": 1.74, "nearly perpendicular to the ab plane": 1.75, "at 5° from a": 1.78}, "birefringence_at_long_wavelengths": 0.038, "birefringence_at_589_nm": 0.04, "abbe_number": 76, "onset_of_direct_absorption_at_1_per_μm_eV": 7.69, "onset_above_band_gap_eV": 0.2, "onset_of_direct_absorption_at_10_per_μm_eV": 7.89, "direct_absorption_at_589_nm_per_μm": 0, "efficiency_of_an_ideal_solar_cell_0.5_μm_thick_by_direct_absorption_percent": 0.0}, "measured": ["Measured: refractive index 1.785 (monazite, at 589 nm, least principal value).", "Measured: refractive index 1.787 (monazite, at 589 nm, middle principal value)."], "ground_state": {"method": "r²SCAN", "program": "dft", "energy_above_hull_meV_per_atom": 0, "magnetic_order": "none"}, "notes_on_the_results": {"notes": ["Every transition is moved up by 2.21 eV, which makes the least direct gap 7.60 eV, as in HSE06. The band gap in HSE06 is 7.49 eV, and without phonons nothing is absorbed between the two.", "The transition across r²SCAN's least direct gap, at the zone-boundary point k = (0.5, 0, 0), is weak: its Kane energy 2|p|²/m is 0.05 eV, as a mean over polarisations. That is summed over the 2 transitions within about 0.03 eV of the lowest. The first transition at that point whose mean Kane energy is 1 eV or more lies 1.83 eV higher.", "Some polarisation reaches 1 per μm at 7.65 eV, and at 7.76 eV all of them do, a spread of 0.11 eV.", "Up to 15 eV, the mean ε₂, smoothed, has peaks of 1.7 at 8.2 eV and 4.5 at 12.1 eV.", "The remaining notes are on the crystal's structure and ground state.", "Only estimates put some other structures of this formula higher, so one may still be lower. They rest partly on a stored DFT result in the DFT code's r²SCAN, and partly on structures that a learned potential relaxed, and DFT didn't."]}, "run_times": {"this_property": ["HSE06 single point with band energies (24 atoms, 3×3×3 k-mesh, bands at 2 k-points): 1.7 min on 16 vCPUs (Intel Xeon).", "r²SCAN single point with independent-particle optics, 2 runs (24 atoms, 60 k-points): 37 s (1 k-point for the optics, 92 empty bands) and 14 min (117 empty bands) on 4 vCPUs (Intel Xeon).", "Together these used 85 vCPU-minutes."]}}